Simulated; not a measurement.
{"formula": "Sc0.75Y0.25B12", "space_group": "Fm-3m", "property": "random alloy", "of": {"alloy": "Sc1-xYxB12", "x": 0.25}, "method": {"name": "r²SCAN on a special quasirandom cell of 104 atoms, at 0 K and without the entropy of mixing", "program": "The DFT code, and icet 4.0 for the arrangement", "known_error": "We have no test on such alloys, and in our tests on eight alloys of two metals, the mixing energy missed the measured or fitted one by 17 meV per atom on average, and by 48 in Cu–Au."}, "notes": ["In our tests two codes' mixing energies differed by up to 1.3 meV per atom, which here would be 0.09 eV in the interaction parameter.", "Neither end member was found to have moments, and the cell was calculated without spin.", "The cell holds only 2 Y atoms, so it is a rough stand-in for a random alloy.", "The distances are means over each shared site's 24 nearest atoms."], "structure": {"cell": {"a": 7.422}, "sites": [[{"Sc": 0.75, "Y": 0.25}, "4a", 0, 0, 0], ["B", "48i", 0.5, 0.1692, 0.1692]], "relaxed_in": "r²SCAN", "starting_structure": "one between the relaxed ScB12 and YB12, both begun in the structure of ScB12, which is a measured one from the Crystallography Open Database"}, "values": {"mixing_energy_meV_per_atom": 0.6, "interaction_parameter_eV_per_shared_site": 0.039, "formation_energy_eV_per_atom": -0.236, "density_g_per_cm3": 3.02, "volume_Å3_per_atom": 7.86, "volume_above_vegards_law_percent": 0.0, "mean_nearest_neighbour_distances_Å": {"Sc–B": 2.75, "Y–B": 2.77}}, "ground_state": {"method": "r²SCAN", "program": "dft", "energy_above_hull_meV_per_atom": 1}, "notes_on_the_results": {"notes": ["By a learned potential, ScB12 would distort in this structure and gain 14 meV per atom. Its energy and volume leave that out, while the alloy's cell was free to distort, so the mixing energy may be too low, and the departure from Vegard's law may be the distortion's.", "The mixing energy takes the end members on the cell's own k-points, and would be 1.7 meV per atom with them on their usual meshes. In our tests on small cells of metals, the k-points left errors of up to 4 meV per atom in the mixing energy.", "The structure is the supercell's average, in ScB12's symmetry, and the atoms lie up to 0.02 Å from its sites. A learned potential took the relaxation's first steps, and DFT finished it.", "The formation energy is relative to hcp Sc (ferromagnetic in r²SCAN, unlike the real metal; the moments lower that metal by about 40 meV per Sc atom), hcp Y (ferromagnetic in r²SCAN, unlike the real metal; the moments lower that metal by about 40 meV per Y atom) and α-rhombohedral B."]}, "run_times": {"this_property": ["r²SCAN single point, 4 runs (13 atoms): from 6 s (1,024 k-points) to 13 s (5×5×5 k-mesh, spin-polarised) on 4 vCPUs (Intel Xeon), summing to 39 s.", "r²SCAN relaxation (13 atoms, 7×7×7 k-mesh, 4 steps): 11 s on 4 vCPUs (Intel Xeon).", "r²SCAN single point with band energies (13 atoms, 432 k-points, bands at 83 k-points): 14 s on 4 vCPUs (Intel Xeon).", "The learned potential PET-MAD, first guess at the structure, which DFT may not use (13 atoms): 10 s on 4 vCPUs (AMD EPYC).", "r²SCAN single point, 6 runs (13 atoms): from 6 s (7×7×7 k-mesh, light settings) to 11 s (10×10×10 k-mesh) on 4 vCPUs (Intel Xeon), summing to 55 s.", "r²SCAN single point (104 atoms, 5×5×5 k-mesh): 4.2 min on 16 vCPUs (Intel Xeon).", "r²SCAN relaxation (13 atoms, 7×7×7 k-mesh, 5 steps): 14 s on 4 vCPUs (Intel Xeon).", "r²SCAN relaxation (104 atoms, 48 k-points, 7 steps): 3.2 min on 16 vCPUs (Intel Xeon).", "r²SCAN single point with band energies (13 atoms, 432 k-points, bands at 83 k-points): 13 s on 4 vCPUs (Intel Xeon).", "The learned potential PET-MAD, relaxations of the shaken end members, with the choice of their supercell (104 atoms): 2.2 min on 4 vCPUs (AMD EPYC).", "icet and the learned potential PET-MAD, search for a special quasirandom structure, and its relaxation to start DFT from (104 atoms): 74 s on 4 vCPUs (AMD EPYC).", "Together these used 2.4 vCPU-hours.", "Its runs, timed or not, include those on its pure end members."]}}